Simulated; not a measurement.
{"formula": "SrRhGa6", "space_group": "P4/mmm", "property": "orbital make-up of the electronic states", "method": {"name": "r²SCAN, with Löwdin's projections of the states", "program": "our DFT code", "known_error": "In our tests on 61 crystals, our DFT code and VASP agreed within 0.05 eV on a centre and 1 point on a share nine times in ten, but another choice of orbitals often changes a share by 10 to 60% of itself, and typically moves a centre by 0.1 eV, or by 0.3 for an early metal's d and 0.7 for a metal's p."}, "notes": ["Our DFT code projects the states on free atoms' orbitals, made orthogonal by Löwdin's method, and our own script averages over energy, so counts and shares are approximate.", "A shell's centre is the mean energy of the middle 80% of its filled states, over all its element's atoms, and its marks are the means around their 10% and 90% points. Its count includes its share of the bonds, so a formally empty shell has one too.", "Energies are from the Fermi level, and states are counted down to −12 eV, or −17 for Ga 4s and Ga 4p. A shell may have gaps between its marks, so its centre is a mean and needn't be a level. Weight in a distant band can pull a mark far out, and the centre too.", "Densities of states are of both spins, and are converged to about 5%, except beside narrow peaks and in dips. Those at the Fermi level are averaged over about 0.1 eV, so beside a steep edge they take in its tail.", "The rest of the states lies in shells that aren't named, such as most elements' outer s, or in no orbital, as between the atoms. Most metals' empty p shells aren't projected on, so their neighbours' counts and shares take in part of that weight.", "The empty d shell of Sr is projected on for the shares, and not for the counts.", "The d shell of Sr is wide enough to take in part of the neighbours' states, so its weight at the Fermi level can be too high."], "values": {"filled_shells": {"Rh 4d": {"electrons_per_atom": 8.4, "centre_eV": -2.59, "lower_mark_eV": -4.7, "upper_mark_eV": -1.1}, "Ga 4s": {"electrons_per_atom": 1.1, "centre_eV": -6.62, "lower_mark_eV": -9.6, "upper_mark_eV": -2.4}, "Ga 4p": {"electrons_per_atom": 2.1, "centre_eV": -3.39, "lower_mark_eV": -8.1, "upper_mark_eV": -0.7}}, "states_at_the_fermi_level_per_eV_per_atom": 0.33, "mean_states_per_eV_per_atom_in_ranges_from_the_fermi_level": {"−1.5 to 0 eV": 0.46, "−0.3 to 0 eV": 0.32, "0 to 0.3 eV": 0.31, "0 to 1.5 eV": 0.27}, "shares_at_the_fermi_level_percent": {"Ga 4p": 63, "Rh 4d": 14, "Sr 4d": 12, "Ga 4s": 8, "the rest": 3}, "states_at_the_fermi_level_per_eV_per_atom_of_its_element": {"Sr 4d": 0.32, "Rh 4d": 0.36, "Ga 4s": 0.036, "Ga 4p": 0.27}}, "structure": {"cell": {"a": 4.316, "c": 8.2}, "sites": [["Sr", "1a", 0, 0, 0], ["Rh", "1b", 0, 0, 0.5], ["Ga", "2h", 0.5, 0.5, 0.1511], ["Ga", "4i", 0, 0.5, 0.335]], "relaxed_in": "r²SCAN", "starting_structure": "a calculated one from the Alexandria database"}, "ground_state": {"method": "r²SCAN", "program": "our DFT code", "energy_above_hull_meV_per_atom": 18, "magnetic_order": "none"}, "notes_on_the_results": {"notes": ["Within 1.5 eV of the Fermi level the density of states, per eV and atom and averaged over about 0.1 eV, is highest (0.71) at the lower end of that range. Within 1.5 eV of the Fermi level it is lowest (0.17) at +1.20 eV."]}, "run_times": {"this_property": ["Our DFT code, r²SCAN single point with density of states, 2 runs (8 atoms, 320 k-points, 1,800-point k-mesh for the density of states): 35 to 39 s each on 4 vCPUs (AMD EPYC).", "Of these, the runs added for the analysis of the shells (methods run: r²SCAN) used 2.3 vCPU-minutes.", "Of these, the runs added for the analysis of the Fermi level (methods run: r²SCAN) used 2.6 vCPU-minutes.", "A calculation may also rest on runs that weren't added for it."]}}